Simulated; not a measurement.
{"formula": "In6MoO12", "space_group": "R-3", "property": "vacancy", "of": {"defect": "O vacancy", "site": ["O", "18f", 0.0172, 0.1768, 0.8814], "charge": 0}, "method": {"name": "r²SCAN supercell, relaxed in a fixed cell", "program": "dft", "known_error": "In 25 pure metals the vacancy's energy was 0.3 eV from the measured one on average and up to 1.1 eV off, and O's in twelve oxides 0.8 eV and up to 1.9; no alloy or metallic compound was checked, and of magnetic compounds only two oxides, whose O vacancies were 0.3 and 0.9 eV too high."}, "notes": ["It is in a supercell of 114 atoms that repeats every 11.4 Å.", "In the compound the chemical potential of O is at most its element's, and wherever it is lower, the vacancy costs less by as much.", "Only the neutral defect was calculated, though in a crystal with a gap a charged one may cost less.", "An element's sites are numbered in the order in which the structure lists them.", "The remaining notes are on the crystal's structure and ground state.", "The gap in r²SCAN is typically 20 to 30% too narrow, by our tests."], "values": {"formation_energy_with_its_atom_put_in_its_element_eV": 3.3, "the_same_with_no_atom_moved_eV": 4.95, "element_as": "O₂ molecules", "change_of_net_moment_muB": 2.0}, "structure": {"cell": {"a": 9.508, "c": 8.951}, "sites": [["In", "18f", 0.0336, 0.2497, 0.6445], ["Mo", "3a", 0, 0, 0], ["O", "18f", 0.0172, 0.1768, 0.8814], ["O", "18f", 0.0195, 0.2187, 0.3946]], "relaxed_in": "r²SCAN", "starting_structure": "a calculated one from the Alexandria database"}, "ground_state": {"method": "r²SCAN", "program": "dft", "energy_above_hull_meV_per_atom": 32, "magnetic_order": "none"}, "notes_on_the_results": {"notes": ["Of the sites that DFT relaxed, the cheapest is O1.", "Relaxing moves the nearest atoms: 1 Mo by 0.05 Å outwards; 2 In by 0.17 Å outwards on average. The distances that shorten by 0.4 Å or more, to under 3.6 Å, are 4 In–O from 2.81 to 2.34 Å, 1 In–O from 3.93 to 2.75 Å, 3 In–O from 3.98 to 3.41 Å, 1 O–O from 3.08 to 2.65 Å, 1 O–O from 4.37 to 3.07 Å, 2 O–O from 3.81 to 3.07 Å and 2 more, which may include new bonds. Further out, 2 O move by 0.7 to 1.3 Å.", "The largest moments of single atoms, up to 0.5 μB, are on 1 Mo at 4.5 Å and 1 Mo at 5.9 Å from the empty site. No start put an electron on a chosen atom, so other placements may be lower. The crystal's gap in r²SCAN is 2.72 eV, and the vacancy leaves 2.0 electrons in it, about 2.1 eV above the valence band.", "One Mo lies 8.1 Å away, about as far as the supercell reaches, yet its bond to one O, which is 6.2 Å from the defect, goes from 1.92 to 2.15 Å. So the distortion may be that of the defect and its copies together, and a lone one's may differ. A learned potential (PET-OMat) gave DFT its first guesses. It also pushed the atoms around this vacancy to look for other minima, and the lowest that it reached in that way led DFT to the same energy as another starting structure. From the undistorted crystal, DFT reached the same energy. Also relaxed: O2, 0.40 eV higher (its largest move is O's 0.59 Å, its shortest new contact is In–O at 2.20 Å and its highest filled level lies about 2.2 eV above the valence band)."]}, "run_times": {"this_property": ["The learned potential PET-OMat, relaxations of a supercell with a vacancy (113 atoms, 2 defect positions): 2.1 min on 16 vCPUs (AMD EPYC).", "r²SCAN relaxation in a fixed cell, 8 runs (4 k-points): from 52 s (114 atoms, 7 steps) to 3.6 min (113 atoms, spin-polarised, 15 steps) on 16 vCPUs (Intel Xeon), summing to 19 min.", "r²SCAN relaxation in a fixed cell, 2 runs (113 atoms, 4 k-points, 10 steps): 6 s and 10 s (spin-polarised) on one H100 GPU.", "r²SCAN single point, 16 runs (113 atoms, spin-polarised): from 24 s (4 k-points) to 3.0 min (12 k-points) on 16 vCPUs, summing to 16 min.", "r²SCAN single point, 7 runs: from 9 s (19 atoms, 24 k-points) to 3.5 min (113 atoms, 4 k-points, spin-polarised) on 4 vCPUs, summing to 13 min.", "r²SCAN single point, 2 runs (113 atoms, 4 k-points, spin-polarised): 5 s each on one H100 GPU.", "Together these used 11 vCPU-hours and 25 s of an H100.", "Its runs, timed or not, include those on the perfect crystal, but not any shared ones behind its element's energy."]}}